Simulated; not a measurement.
{"material": "amorphous ZrO₂ on monolayer WSe₂", "family": "amorphous insulators on monolayer channels", "design": {"channel": "WSe2", "host": "Zr", "guest": null, "share": 0.2, "nitrogen": 0}, "what": "one periodic stack of amorphous ZrO₂ and monolayer WSe₂, with two interfaces", "formula": "W12Zr39H8O82Se24", "method": "A stack is periodic, with one perfect trigonal prismatic sheet of 12 formula units between the two faces of a film of the insulator. The film was melted and quenched alone by the learned potential PET-MAD, with every mass set to 25 u, and four hydrogens on each face, which extra anions balance (two H₂O in an oxide). Restraints kept it within 21 Å, the anions apart, and each hydrogen on an anion near its face. That potential, with D3's dispersion, laid the sheet on the film and set the stack's height. Then r²SCAN+rVV10 relaxed its atoms for up to about eight steps at Γ, and r²SCAN at one other k-point lined up the sheet and the film's middle by the potentials at their atoms. The insulator's edges are medians over 6 cells of the glass alone, which PET-MAD quenched and r²SCAN relaxed. They are from PBE0 with 1/ε∞ of exact exchange, in one snapshot of PET-MAD's zero-point and 300 K vibrations. The sheet is cut from the 2H crystal, as r²SCAN+rVV10 relaxes that. Its edges are the free sheet's in HSE06, each moved as spin–orbit coupling moves r²SCAN's. The code is our DFT code, but for the crystal, the spin–orbit shifts and the glass's ε∞, which are VASP's.", "check_against_measurements": {"summary": "This method failed its check, against 20 barriers for holes by photoemission on MoS₂ and WS₂ of one or more layers. A change of insulator was 1.31 eV off (root mean square), where 0.5 was allowed and predicting no change gives 1.28. The values were 1.0 eV off, and the worst, one each of TiO₂ and ZnO, 2.5 eV. Three changes of channel on silica were 0.95 eV off, against 0.57. Six conduction edges by internal photoemission were from 0.4 eV too low to 1.4 eV too high. These figures are from before hydrogen was tethered to the anions in the melt. The channel's gap, which the barrier for electrons subtracts, is unchecked, as are the density, the permittivity and the bonds.", "properties": {}}, "caveats": ["The barriers rest on the dipoles of the film's faces, which the potential and the assumed amount of hydrogen set, and the standard errors leave that out. The potential feels no long-range field, and nothing keeps a film unpolarised. So a stack's barriers are for the film's middle, between faces whose own can differ by 2 eV. An insulator that is grown on a sheet may meet it quite differently, and its screening of the sheet's gap isn't included.", "A stack has a gap if r²SCAN gives it over 0.3 eV at its one k-point. The others are averaged in, and the mean is unsound if they are the majority.", "By our own rule, a cell is partly crystallised if its cations' strongest Bragg peak is over half a perfect crystal's. Glassy ones have 0.15 to 0.4 of it, and some lie between.", "The hybrid's gaps of these glasses can miss those of real films by about 2 eV either way. Silica's is 9.9 eV against a measured 8.9 (Afanas'ev and Stesmans, 2000).", "The quick quench leaves defects in some films, such as molecules of water, or silicon with under four anions."], "this_stack": {"electron_barrier_ev": 1.259, "hole_barrier_ev": 2.426, "r2scan_gap_at_one_k_point_ev": 2.315}, "mean_of_all_stacks": {"electron_barrier_ev": 1.111, "hole_barrier_ev": 2.574, "percent_with_a_gap": 100.0}, "partly_crystallised": false, "strongest_bragg_peak_of_the_cations": 0.244, "closest_pair_across_without_hydrogen": {"atoms": "Se–O", "angstrom": 3.19}, "hydrogens_on_no_anion": 0, "quench_ps": 14.1, "structure_from_learned_potential": {"lattice_angstrom": [[11.424, 0.0, 0.0], [-5.712, 9.894, 0.0], [0.0, 0.0, 25.965]], "sites_fractional": [["W", 0.1731, 0.6758, 0.0603], ["Se", 0.8382, 0.3428, 0.9962], ["Se", 0.8401, 0.3418, 0.1242], ["W", 0.3388, 0.0084, 0.0605], ["Se", 0.006, 0.6753, 0.9965], ["Se", 0.007, 0.6763, 0.1248], ["W", 0.1742, 0.1759, 0.0594], ["Se", 0.8393, 0.8414, 0.9962], ["Se", 0.8404, 0.8441, 0.1248], ["W", 0.3393, 0.5093, 0.0602], ["Se", 0.006, 0.1755, 0.9957], ["Se", 0.0066, 0.1764, 0.1217], ["W", 0.5057, 0.8422, 0.0604], ["Se", 0.1737, 0.5101, 0.9956], ["Se", 0.1722, 0.5086, 0.1242], ["W", 0.505, 0.3417, 0.061], ["Se", 0.1729, 0.008, 0.9959], ["Se", 0.1725, 0.0098, 0.1243], ["W", 0.673, 0.6775, 0.0611], ["Se", 0.3412, 0.3433, 0.996], ["Se", 0.3382, 0.3421, 0.1243], ["W", 0.8384, 0.0078, 0.0596], ["Se", 0.5069, 0.6761, 0.9964], ["Se", 0.5051, 0.6758, 0.1248], ["W", 0.6723, 0.1753, 0.0603], ["Se", 0.3395, 0.8425, 0.9962], ["Se", 0.3392, 0.8421, 0.1247], ["W", 0.8409, 0.5095, 0.061], ["Se", 0.5055, 0.1757, 0.9967], ["Se", 0.5058, 0.1752, 0.1246], ["W", 0.0062, 0.8424, 0.0604], ["Se", 0.6735, 0.5105, 0.9985], ["Se", 0.6728, 0.5092, 0.1248], ["W", 0.0065, 0.344, 0.0594], ["Se", 0.6719, 0.0089, 0.996], ["Se", 0.6734, 0.009, 0.1242], ["O", 0.2839, 0.1694, 0.7309], ["O", 0.4245, 0.3579, 0.6117], ["O", 0.2004, 0.5281, 0.4985], ["O", 0.1303, 0.0789, 0.5658], ["O", 0.7896, 0.899, 0.2814], ["Zr", 0.9991, 0.3993, 0.4773], ["Zr", 0.4609, 0.5153, 0.3717], ["Zr", 0.7495, 0.7903, 0.4881], ["O", 0.8577, 0.9097, 0.4228], ["O", 0.997, 0.753, 0.5987], ["O", 0.6207, 0.4837, 0.349], ["Zr", 0.4295, 0.3643, 0.7655], ["O", 0.4053, 0.7926, 0.5216], ["O", 0.1868, 0.8049, 0.514], ["O", 0.6529, 0.7702, 0.7309], ["Zr", 0.7126, 0.3304, 0.6447], ["O", 0.8289, 0.0482, 0.4929], ["O", 0.8958, 0.6622, 0.7345], ["Zr", 0.0344, 0.6727, 0.7888], ["O", 0.5899, 0.0825, 0.5412], ["O", 0.3955, 0.9537, 0.7281], ["O", 0.189, 0.8549, 0.4091], ["O", 0.4322, 0.9484, 0.3265], ["Zr", 0.1854, 0.2357, 0.3842], ["O", 0.8984, 0.7659, 0.353], ["O", 0.5609, 0.6259, 0.6264], ["O", 0.9565, 0.4832, 0.6332], ["O", 0.662, 0.3513, 0.5708], ["Zr", 0.3275, 0.2129, 0.5585], ["O", 0.6628, 0.6551, 0.4193], ["O", 0.5437, 0.2149, 0.3308], ["O", 0.8625, 0.4762, 0.359], ["O", 0.0247, 0.3364, 0.7015], ["O", 0.5198, 0.6092, 0.5266], ["Zr", 0.076, 0.5236, 0.3433], ["Zr", 0.0399, 0.1264, 0.5073], ["O", 0.5439, 0.694, 0.3304], ["O", 0.4122, 0.8763, 0.4226], ["O", 0.5274, 0.1916, 0.6775], ["Zr", 0.2982, 0.0389, 0.6806], ["Zr", 0.709, 0.2863, 0.3819], ["Zr", 0.6064, 0.5095, 0.5741], ["O", 0.2299, 0.3029, 0.523], ["Zr", 0.7464, 0.0561, 0.5657], ["O", 0.3346, 0.0565, 0.6055], ["O", 0.1235, 0.0789, 0.449], ["O", 0.7983, 0.2175, 0.623], ["O", 0.1111, 0.8535, 0.8165], ["O", 0.2592, 0.6696, 0.3338], ["Zr", 0.746, 0.8195, 0.3492], ["O", 0.3394, 0.617, 0.7058], ["O", 0.7053, 0.4129, 0.4433], ["O", 0.537, 0.1565, 0.4261], ["O", 0.6211, 0.3662, 0.8893], ["O", 0.7238, 0.221, 0.8081], ["O", 0.6661, 0.9297, 0.3815], ["O", 0.9361, 0.7306, 0.4502], ["Zr", 0.3076, 0.771, 0.6912], ["O", 0.93, 0.896, 0.5269], ["Zr", 0.1809, 0.4802, 0.7597], ["Zr", 0.4879, 0.7401, 0.5837], ["O", 0.7679, 0.3202, 0.7205], ["O", 0.1036, 0.3651, 0.3538], ["O", 0.3104, 0.564, 0.6001], ["O", 0.1132, 0.0262, 0.6634], ["Zr", 0.8399, 0.0926, 0.413], ["Zr", 0.9744, 0.6927, 0.5233], ["O", 0.0786, 0.5589, 0.4235], ["O", 0.3266, 0.3631, 0.3322], ["O", 0.1645, 0.827, 0.6792], ["Zr", 0.6976, 0.631, 0.7116], ["O", 0.9439, 0.5106, 0.5205], ["Zr", 0.799, 0.5887, 0.4004], ["Zr", 0.0524, 0.913, 0.401], ["Zr", 0.451, 0.7999, 0.3588], ["O", 0.2585, 0.3674, 0.7272], ["Zr", 0.9608, 0.2377, 0.3014], ["Zr", 0.3753, 0.9439, 0.551], ["O", 0.1626, 0.2998, 0.6336], ["O", 0.8933, 0.0493, 0.6175], ["O", 0.7978, 0.1879, 0.3473], ["O", 0.224, 0.075, 0.3629], ["Zr", 0.3593, 0.4736, 0.6536], ["Zr", 0.3487, 0.4847, 0.4889], ["O", 0.3505, 0.4681, 0.8094], ["O", 0.3871, 0.6251, 0.4211], ["O", 0.7494, 0.5318, 0.6491], ["O", 0.9697, 0.2682, 0.5447], ["Zr", 0.7506, 0.9335, 0.6876], ["O", 0.8114, 0.253, 0.4443], ["Zr", 0.5887, 0.2577, 0.4972], ["O", 0.9276, 0.0818, 0.7308], ["O", 0.6896, 0.0498, 0.731], ["Zr", 0.2574, 0.718, 0.4587], ["O", 0.3672, 0.8296, 0.6194], ["Zr", 0.1128, 0.1833, 0.6985], ["O", 0.9881, 0.4123, 0.2789], ["Zr", 0.5758, 0.1369, 0.7456], ["O", 0.8364, 0.8096, 0.6641], ["O", 0.1081, 0.612, 0.7242], ["O", 0.3876, 0.1082, 0.51], ["O", 0.046, 0.2532, 0.4447], ["O", 0.6395, 0.5069, 0.7825], ["O", 0.6256, 0.916, 0.6286], ["O", 0.9818, 0.103, 0.3574], ["O", 0.669, 0.8551, 0.5427], ["Zr", 0.3743, 0.0228, 0.3816], ["Zr", 0.9711, 0.9226, 0.6066], ["Zr", 0.9738, 0.6503, 0.6655], ["O", 0.4941, 0.3689, 0.5142], ["O", 0.9791, 0.1387, 0.2415], ["O", 0.7668, 0.6404, 0.5305], ["Zr", 0.7031, 0.3886, 0.8218], ["O", 0.507, 0.2429, 0.7886], ["Zr", 0.8724, 0.2288, 0.7557], ["O", 0.1991, 0.6354, 0.8131], ["O", 0.8968, 0.5336, 0.8307], ["O", 0.3489, 0.3733, 0.4288], ["O", 0.5065, 0.4661, 0.7025], ["Zr", 0.0046, 0.3395, 0.6184], ["O", 0.0312, 0.3394, 0.8009], ["H", 0.8605, 0.9667, 0.2597], ["H", 0.5419, 0.1653, 0.3005], ["H", 0.0076, 0.1634, 0.2063], ["H", 0.5948, 0.4108, 0.3244], ["H", 0.3996, 0.5258, 0.8378], ["H", 0.6454, 0.4247, 0.9189], ["H", 0.2114, 0.6261, 0.8493], ["H", 0.1668, 0.9496, 0.8187]]}, "structure_after_r2scan": {"lattice_angstrom": [[11.424, 0.0, 0.0], [-5.712, 9.894, 0.0], [0.0, 0.0, 25.965]], "sites_fractional": [["W", 0.2057, 0.7267, 0.058], ["Se", 0.8713, 0.393, 0.9933], ["Se", 0.8726, 0.3932, 0.1224], ["W", 0.372, 0.0594, 0.0583], ["Se", 0.0389, 0.7264, 0.9936], ["Se", 0.0391, 0.7266, 0.1224], ["W", 0.2061, 0.2268, 0.0575], ["Se", 0.872, 0.893, 0.9936], ["Se", 0.8723, 0.8937, 0.1226], ["W", 0.3721, 0.5596, 0.0579], ["Se", 0.0386, 0.2265, 0.9933], ["Se", 0.039, 0.2274, 0.121], ["W", 0.5387, 0.8933, 0.0582], ["Se", 0.2059, 0.5605, 0.9934], ["Se", 0.2051, 0.5594, 0.1222], ["W", 0.5382, 0.3924, 0.0582], ["Se", 0.2056, 0.0592, 0.9936], ["Se", 0.2051, 0.06, 0.1222], ["W", 0.7056, 0.7277, 0.0583], ["Se", 0.373, 0.3935, 0.9934], ["Se", 0.3717, 0.3929, 0.1223], ["W", 0.8717, 0.0593, 0.0577], ["Se", 0.5389, 0.7269, 0.9938], ["Se", 0.5382, 0.7264, 0.1225], ["W", 0.7056, 0.2267, 0.0581], ["Se", 0.3723, 0.8934, 0.9938], ["Se", 0.372, 0.8928, 0.1226], ["W", 0.8729, 0.5596, 0.0581], ["Se", 0.538, 0.2253, 0.994], ["Se", 0.5389, 0.2263, 0.1226], ["W", 0.0384, 0.8929, 0.058], ["Se", 0.7059, 0.561, 0.9949], ["Se", 0.7056, 0.5599, 0.1224], ["W", 0.0385, 0.394, 0.0574], ["Se", 0.7051, 0.0599, 0.9937], ["Se", 0.7059, 0.0599, 0.1224], ["O", 0.2811, 0.1487, 0.7333], ["O", 0.4189, 0.3266, 0.6121], ["O", 0.1825, 0.5139, 0.4989], ["O", 0.1251, 0.0547, 0.5671], ["O", 0.781, 0.9481, 0.2899], ["Zr", 0.9758, 0.385, 0.482], ["Zr", 0.4471, 0.5157, 0.377], ["Zr", 0.7266, 0.749, 0.4903], ["O", 0.8241, 0.8968, 0.4312], ["O", 0.9946, 0.7411, 0.5996], ["O", 0.6063, 0.487, 0.3457], ["Zr", 0.4282, 0.3488, 0.7663], ["O", 0.3971, 0.7626, 0.5218], ["O", 0.1804, 0.7879, 0.5114], ["O", 0.6408, 0.7459, 0.7329], ["Zr", 0.7038, 0.3088, 0.6445], ["O", 0.826, 0.0584, 0.5036], ["O", 0.8937, 0.6456, 0.7273], ["Zr", 0.0383, 0.6682, 0.7809], ["O", 0.5757, 0.0532, 0.5406], ["O", 0.397, 0.9389, 0.7268], ["O", 0.1504, 0.8437, 0.4064], ["O", 0.4027, 0.9438, 0.3285], ["Zr", 0.1725, 0.2345, 0.3894], ["O", 0.8688, 0.7675, 0.3524], ["O", 0.558, 0.6002, 0.6268], ["O", 0.935, 0.4414, 0.634], ["O", 0.6568, 0.3228, 0.5706], ["Zr", 0.323, 0.1826, 0.5573], ["O", 0.6417, 0.6443, 0.4193], ["O", 0.5595, 0.2392, 0.3205], ["O", 0.8509, 0.4699, 0.3559], ["O", 0.02, 0.3135, 0.7058], ["O", 0.5251, 0.592, 0.5239], ["Zr", 0.0502, 0.4898, 0.3408], ["Zr", 0.0304, 0.1175, 0.514], ["O", 0.5275, 0.6949, 0.3317], ["O", 0.3797, 0.8655, 0.4238], ["O", 0.5197, 0.176, 0.6802], ["Zr", 0.2952, 0.0197, 0.6805], ["Zr", 0.6922, 0.2758, 0.3781], ["Zr", 0.6014, 0.4801, 0.5734], ["O", 0.2249, 0.2808, 0.5281], ["Zr", 0.7228, 0.0265, 0.5703], ["O", 0.3304, 0.0283, 0.6051], ["O", 0.105, 0.0681, 0.4546], ["O", 0.7729, 0.1806, 0.6265], ["O", 0.111, 0.8509, 0.8069], ["O", 0.2312, 0.6517, 0.3356], ["Zr", 0.721, 0.8224, 0.3548], ["O", 0.326, 0.5869, 0.6968], ["O", 0.6888, 0.4044, 0.4382], ["O", 0.5179, 0.1493, 0.4208], ["O", 0.6397, 0.3885, 0.8886], ["O", 0.7248, 0.2134, 0.8114], ["O", 0.6391, 0.9248, 0.3874], ["O", 0.9014, 0.7192, 0.4508], ["Zr", 0.3056, 0.752, 0.6914], ["O", 0.9132, 0.8783, 0.5307], ["Zr", 0.1761, 0.4609, 0.7585], ["Zr", 0.4845, 0.716, 0.5839], ["O", 0.7611, 0.2959, 0.7219], ["O", 0.082, 0.3334, 0.353], ["O", 0.3191, 0.5222, 0.5873], ["O", 0.1086, 0.006, 0.6653], ["Zr", 0.8208, 0.0824, 0.4231], ["Zr", 0.973, 0.6969, 0.5208], ["O", 0.0575, 0.5278, 0.4217], ["O", 0.3189, 0.3592, 0.3392], ["O", 0.1627, 0.8059, 0.6806], ["Zr", 0.6906, 0.612, 0.707], ["O", 0.9348, 0.5131, 0.52], ["Zr", 0.7812, 0.5788, 0.3947], ["Zr", 0.0232, 0.914, 0.4008], ["Zr", 0.4248, 0.7935, 0.3588], ["O", 0.2553, 0.3468, 0.7291], ["Zr", 0.9343, 0.189, 0.303], ["Zr", 0.365, 0.9138, 0.5479], ["O", 0.1562, 0.2734, 0.6375], ["O", 0.9006, 0.0538, 0.6177], ["O", 0.7918, 0.1796, 0.359], ["O", 0.2036, 0.0746, 0.3664], ["Zr", 0.3522, 0.4427, 0.6516], ["Zr", 0.3281, 0.4689, 0.5026], ["O", 0.3502, 0.4561, 0.8091], ["O", 0.3692, 0.6302, 0.4189], ["O", 0.7439, 0.5113, 0.6466], ["O", 0.9878, 0.2837, 0.5486], ["Zr", 0.7398, 0.914, 0.6944], ["O", 0.7769, 0.24, 0.456], ["Zr", 0.5866, 0.2348, 0.4928], ["O", 0.9222, 0.0615, 0.7355], ["O", 0.684, 0.0314, 0.7385], ["Zr", 0.2368, 0.6854, 0.4542], ["O", 0.3567, 0.7934, 0.6185], ["Zr", 0.109, 0.1593, 0.7034], ["O", 0.9535, 0.3624, 0.2807], ["Zr", 0.5725, 0.1241, 0.7482], ["O", 0.8235, 0.7997, 0.6645], ["O", 0.0979, 0.585, 0.7192], ["O", 0.3806, 0.0808, 0.5075], ["O", 0.023, 0.241, 0.4484], ["O", 0.6411, 0.4939, 0.7781], ["O", 0.6168, 0.8874, 0.6337], ["O", 0.9618, 0.0745, 0.3672], ["O", 0.66, 0.8354, 0.5438], ["Zr", 0.3383, 0.0056, 0.3857], ["Zr", 0.9627, 0.9068, 0.6079], ["Zr", 0.9707, 0.6207, 0.6606], ["O", 0.4902, 0.3422, 0.5145], ["O", 0.0192, 0.1429, 0.2457], ["O", 0.7621, 0.6194, 0.5357], ["Zr", 0.7103, 0.386, 0.821], ["O", 0.5086, 0.2327, 0.7919], ["Zr", 0.8684, 0.2123, 0.7609], ["O", 0.2173, 0.6449, 0.8009], ["O", 0.9055, 0.5313, 0.8247], ["O", 0.329, 0.3792, 0.4355], ["O", 0.4991, 0.4426, 0.7012], ["Zr", 0.9818, 0.2901, 0.6236], ["O", 0.0309, 0.3343, 0.8039], ["H", 0.8318, 0.9353, 0.2629], ["H", 0.5355, 0.175, 0.2929], ["H", 0.0614, 0.1871, 0.214], ["H", 0.5775, 0.4074, 0.3235], ["H", 0.391, 0.5055, 0.8402], ["H", 0.6678, 0.4601, 0.9136], ["H", 0.257, 0.6658, 0.8348], ["H", 0.1764, 0.9441, 0.812]]}, "definitions": "The barrier for holes is the channel's valence edge less the insulator's, and that for electrons is the insulator's conduction edge less the channel's. By our own rule, the glass's valence edge passes over one filled level for every 20 anions, which in oxides usually puts it 0.2 to 0.7 eV under the highest, and with nitrogen can put it further. Its conduction edge passes over up to as many empty levels that are spread over fewer than ten atoms.", "run_times": ["r²SCAN and HSE06 on the channel in our DFT code, 2 runs (3 to 12 atoms): 24 to 45 s each on 16 vCPUs (AMD EPYC, Intel Xeon).", "melt, quench and vibrations of the glass with PET-MAD, 6 runs (99 atoms): 888 to 1,535 s each on 4 vCPUs (AMD EPYC, Intel Xeon).", "r²SCAN relaxation of the glass in our DFT code, 6 runs (99 atoms): 70 to 394 s each on 16 vCPUs (AMD EPYC, Intel Xeon).", "levels of the glass in our DFT code, once with HSE06 and twice with dielectric-dependent PBE0, 6 runs (99 atoms): 195 to 486 s each on 16 vCPUs (AMD EPYC, Intel Xeon).", "melt and quench of the film with PET-MAD, 16 runs (129 atoms): 1,413 to 2,103 s each on 4 vCPUs (AMD EPYC).", "relaxation of the sheet on the film with PET-MAD and D3, 16 runs (165 atoms): 220 to 717 s each on 4 vCPUs (AMD EPYC, Intel Xeon).", "r²SCAN+rVV10 relaxation of the stack in our DFT code, 16 runs (165 atoms): 67 to 213 s each on 16 vCPUs (AMD EPYC, Intel Xeon)."]}